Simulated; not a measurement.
{"property": "adsorption energy", "adsorbate": "ZnCl2", "adsorbate_name": "zinc dichloride", "adsorbate_formula": "Cl2Zn", "surface": "bare Cu(111)", "series": ["Adsorption of compounds of Zn on bare Cu(111), changing the ligands", "Adsorption of ZnCl2 on the metals, nitrides and oxides that meet in selective deposition, changing the surface"], "definition": "The energy of the slab with one adsorbate, less those of the relaxed clean slab and the free adsorbate, so that a negative one means binding. It has no zero-point, thermal or spin–orbit term.", "method": "Plane-wave PAW DFT, with a dipole correction and Gaussian smearing of 0.2 eV, extrapolated to none. r²SCAN+rVV10 relaxed the slabs at a cutoff of 570 eV with a shifted 2×2 mesh, and their energies are single points with a shifted 4×4 mesh. rev-vdW-DF2 and vdW-DF2 each relaxed the lowest structure and its references again, with no search of its own (so a looser form may be lower in it) and with the slab scaled to its own lattice, at 510 eV (570 for vdW-DF2). The free adsorbate is in a box, at Γ with 0.01 eV of smearing. The DFT code's cutoffs are the middle of a smooth edge, and its single points have its search for lower electronic states. The slab's runs have no spin.", "slab": "The slab was cut from the bulk crystal, with 4 atomic layers. The lowest 2 are held at the bulk's places. Its cell has 64 Cu, and one adsorbate on one side, which is 1.14 per nm².", "search": "The learned potential PET-MAD with D3 and another learned potential proposed poses from 208 starts and 24 further moves. DFT took a few steps in 12 trials, and went on to relax 7. The search was for the whole molecule, and didn't look for its reactions, whose products may lie much lower. Starts were put in contact, so a barrier may lie between the gas and a structure here.", "known_errors": "Against 16 measured energies of NH₃ and small organic molecules on Cu, Ag, Au and Pt, r²SCAN+rVV10 failed our check. It missed them by 0.22 eV on average (31% of their mean), always binding too strongly, and changes between like cases by 0.22 eV (42%). The other methods' errors in the energies were 11% in rev-vdW-DF2, 34% in vdW-DF2 and 55% in RPBE (4 cases). None of those adsorbates had Cl or Zn. Against the RPA on its own structures, on Cu, Ru, Mo and TiN, r²SCAN+rVV10 bound molecules more strongly by 0.42 eV on average (44%, in 38 cases), and atoms and radicals by 0.45 eV (12%, in 17). rev-vdW-DF2 did so by 21% and 13%. In 70 random cases, two searches that were at least as thorough as this one differed by over 0.05 eV in five (by up to 1.2 eV, or about 50%), and in a sixth only one of them found a minimum with the molecule whole. So a lower structure is missed in a few per cent or more. In 25 cases, 1.3 to 2 times the area moved the energy by 0.02 eV on average (1%), and 0.19 at most. On ten metallic faces two more held layers moved CO's and O's energies by 0.06 eV on average (2%), and by 0.13 at most.", "adsorption_energy_eV": {"r²SCAN+rVV10": -1.66, "rev-vdW-DF2": -1.27, "vdW-DF2": -0.79}, "agreement": "The 3 functionals agree on the sign. They span 0.87 eV, or 52% of r²SCAN+rVV10's value.", "lower_product_from_another_start": {"about": "So in r²SCAN+rVV10 the whole adsorbate is at best metastable. The barrier to this wasn't calculated and may be high, and other products may lie lower.", "binding": "It is split into ClZn (bonded to the surface's Cu) and Cl (bonded to the surface's Cu). Within the adsorbate 1 Zn–Cl bond opened.", "energy_from_the_same_zero_eV": {"r²SCAN+rVV10": -1.96, "rev-vdW-DF2": -1.56, "vdW-DF2": -1.05}}, "log10_of_the_desorption_rate_per_s": {"about": "Only an estimate, which takes the binding energy for the barrier. Its prefactor of 1e16 per second is assumed, and could be off by two or three powers of ten. Each 0.1 eV of error in the energy is about another, and r²SCAN+rVV10 mostly binds too strongly, so the true rate is probably higher, and may lie outside the range. A reaction may come first.", "150 °C": {"r²SCAN+rVV10": -4, "range_over_the_functionals": [-4, 7]}, "300 °C": {"r²SCAN+rVV10": 1, "range_over_the_functionals": [1, 9]}}, "in_r²SCAN+rVV10": {"geometry": {"about": "A bond here is a distance within 0.4 Å of the sum of two covalent radii, or 0.3 Å with H.", "binding": "Its Zn is bonded to 3 Cu of the surface; 2 of its Cl are each bonded to 1 Cu of the surface.", "bonds_to_the_surface": {"adsorbate Zn (which had bonds to 2 Cl) to surface Cu": {"ang": [2.43, 2.47, 2.48], "bond_index_ICOBI": [0.08, 0.18, 0.17]}, "adsorbate Cl (which had bonds to 1 Zn) to surface Cu": {"ang": [2.41, 2.42], "bond_index_ICOBI": [0.17, 0.17]}}, "height_of_its_lowest_Zn_over_the_outermost_Cu_ang": 1.9, "its_most_changed_bonds_free_and_adsorbed_ang": {"Zn–Cl": [[2.054, 2.303], [2.054, 2.301]]}, "angles_free_and_adsorbed_deg": {"at its bonded Zn": [[180.0], [115.8]]}, "largest_move_in_the_slab_but_for_H_ang": {"Cu": 0.16}, "shortest_distance_to_its_periodic_images_ang": 6.17}, "parts_of_the_energy_eV": {"straining_the_slab": 0.19, "straining_the_adsorbate": 1.44, "between_its_periodic_images_without_the_slab": -0.01, "joining_the_two_in_those_shapes": -3.28}, "rVV10's_term_within_the_whole_eV": -0.42, "bader_charges_e": {"net_on_the_adsorbate's_atoms": -0.44, "at_its_closest_bonds_before_and_after": {"adsorbate Zn (which had bonds to 2 Cl)": [1.09, 0.71], "adsorbate Cl (which had bonds to 1 Zn)": [-0.55, -0.58], "surface Cu": [-0.03, -0.04]}}, "dipole_of_the_free_adsorbate_debye": 0.0, "work_function_clean_and_covered_eV": [4.93, 5.16], "d_band_centre_of_the_clean_site_from_the_fermi_level_eV": {"Cu": -2.6}, "vibrations": {"about": "Harmonic and unscaled. The slab is fixed but for atoms bonded to the adsorbate (unless 6.5 or more times as heavy as their partner), so some modes are partly the slab's. The zero-point change is with all of it fixed. The adsorbed list has only modes with over 12% of their kinetic energy on the adsorbate, so it may lack the Cu–Zn stretching against the surface, in which mostly the slab's lighter atom moves. Modes against the surface are rough, and those under 100 cm⁻¹ aren't listed.", "free_per_cm": [524, 368, 111, 110], "adsorbed_per_cm": [280, 255, 240, 166, 156, 151, 149, 120, 119, 104], "change_of_zero_point_energy_on_adsorption_eV": 0.0}, "other_relaxed_structures": [{"binding": "Its Zn is bonded to 4 Cu of the surface; 2 of its Cl are each bonded to 1 Cu of the surface.", "closest_bonds": ["adsorbate Zn (which had bonds to 2 Cl) to surface Cu, 2.42 Å", "adsorbate Zn (which had bonds to 2 Cl) to surface Cu, 2.42 Å"], "energy_from_the_same_zero_eV": -1.6}], "structure": {"about": "In Å, from the slab's nearest atom, with z along the outward normal.", "cell_ang": [[10.07, 0.0, 0.0], [-5.035, 8.721, 0.0], [0.0, 0.0, 27.0]], "adsorbate": ["Zn -0.18 2.82 1.76", "Cl -0.12 0.59 2.34", "Cl -2.09 3.96 2.36"], "nearest_atoms_of_the_slab": ["Cu 0.00 0.00 0.00", "Cu -2.51 4.35 0.01", "Cu -1.28 2.16 -0.31", "Cu 0.05 4.36 -0.16", "Cu 1.28 2.22 -0.16", "Cu -2.53 -0.02 -0.17", "Cu -3.79 2.17 -0.17", "Cu 2.53 4.36 -0.12", "Cu 2.54 0.00 -0.15", "Cu -1.24 6.55 -0.15", "Cu -5.04 4.36 -0.15"]}}, "as_the_other_functionals_relaxed_it": {"rev-vdW-DF2": {"lattice_longer_by_percent": 1.3, "bond_from_its_Zn_to_Cu_ang": 2.46}, "vdW-DF2": {"lattice_longer_by_percent": 5.4, "bond_from_its_Zn_to_Cu_ang": 2.55}}, "orbital_levels_from_the_vacuum_eV": {"about": "An empty level within 1.2 eV of the vacuum is left out.", "r²SCAN+rVV10": {"free_adsorbate": {"highest_filled": -8.07, "lowest_empty": -2.16}}}, "runs_below": "They are those on the slab with its adsorbate, and any that ran out of memory. The references' had like inputs, and are left out with their warnings. The first steps were stopped after six on purpose, which the DFT code can call a failure.", "run_times": ["relaxations with a learned potential, and not DFT (67 atoms): 17 s on one shared H100.", "search for poses with the learned potential PET-MAD-S 1.6.0 and D3 (67 atoms): 499 s on 16 vCPUs (Intel Xeon).", "r²SCAN+rVV10 first steps from several poses in the DFT code, 4 runs (67 atoms): 344 to 1,233 s each on 8 vCPUs (AMD EPYC, Intel Xeon).", "r²SCAN+rVV10 relaxation, 3 runs (67 atoms): 84 to 249 s each on 8 vCPUs (AMD EPYC).", "r²SCAN+rVV10 forces at displaced structures, for vibrations, in the DFT code (67 atoms): 3,419 s on 8 vCPUs (AMD EPYC).", "r²SCAN+rVV10 single point, 4 runs (67 atoms): 282 to 666 s each on 16 vCPUs (AMD EPYC).", "rev-vdW-DF2 relaxation, 2 runs (67 atoms): 82 to 187 s each on 8 vCPUs (AMD EPYC).", "rev-vdW-DF2 single point, 2 runs (67 atoms): 74 to 76 s each on 16 vCPUs (AMD EPYC, Intel Xeon).", "vdW-DF2 relaxation, 2 runs (67 atoms): 225 to 248 s each on 8 vCPUs (AMD EPYC, Intel Xeon).", "vdW-DF2 single point, 2 runs (67 atoms): 98 to 114 s each on 16 vCPUs (AMD EPYC)."]}